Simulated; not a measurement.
{"formula": "SrPb4Se5", "space_group": "Immm", "property": "spin–orbit splittings at the band edges", "method": {"name": "r²SCAN with spin–orbit coupling", "program": "dft", "known_error": "In our tests on 11 semiconductors with no atom heavier than tellurium, r²SCAN's split-off energies were typically 5% under the measured ones (in Carrier and Wei, arXiv:cond-mat/0403409), while its gaps are usually too narrow, and its spin splittings have had only one test against measurement (Sakano et al., arXiv:1205.3005)."}, "notes": ["The bands, and so the gap, were made self-consistent with spin–orbit coupling, with no atom moved.", "The crystal has an inversion, which with time reversal keeps every level twofold, so no band's spins are split.", "Coordinates of k are in the reciprocal axes of the conventional cell.", "The remaining notes are on the crystal's structure and ground state.", "Without spin–orbit coupling, the gap in r²SCAN+rVV10 of a compound of Pb, Bi or Po can be far wider than the real one, as it is in PbTe and Bi₂Te₃.", "With spin–orbit coupling a gap in r²SCAN+rVV10 is usually too narrow, so it needn't be nearer the real one than the gap without."], "structure": {"cell": {"a": 4.364, "b": 6.16, "c": 21.807}, "sites": [["Sr", "2a", 0, 0, 0], ["Pb", "4i", 0, 0, 0.2006], ["Pb", "4i", 0, 0, 0.3996], ["Se", "2d", 0.5, 0, 0.5], ["Se", "4j", 0.5, 0, 0.1008], ["Se", "4j", 0.5, 0, 0.3005]], "relaxed_in": "r²SCAN+rVV10", "starting_structure": "a calculated one from the Alexandria database"}, "values": {"r²SCAN_gap_without_the_coupling_eV": 1.2, "r²SCAN_gap_with_the_coupling_eV": 0.53, "valence_top_at": "near k = (0, 0.46, 0)", "conduction_bottom_at": "near k = (0, 0.46, 0)", "valence_spin_splitting_meV": 0, "valence_spin_splitting_coefficient_α_eV_Å": 0, "conduction_spin_splitting_meV": 0, "conduction_spin_splitting_coefficient_α_eV_Å": 0}, "ground_state": {"method": "r²SCAN+rVV10", "program": "dft", "energy_above_hull_meV_per_atom": 6, "magnetic_order": "none"}, "notes_on_the_results": {"notes": ["Without the coupling, neither edge is a threefold level that lies clear of the other bands, so no split-off energy is given."]}, "run_times": {"this_property": ["r²SCAN single point, 2 runs (10 atoms): 9 s (36 k-points) and 22 s (200 k-points) on 4 vCPUs (Intel Xeon).", "r²SCAN single point with band energies, 4 runs (10 atoms, 36 k-points): from 17 s (bands at 10 k-points) to 26 s (bands at 28 k-points) on 4 vCPUs (Intel Xeon), summing to 89 s.", "r²SCAN+SOC single point with band energies (10 atoms, 36 k-points, with a search for the band edges over many further k-points): 8 s on 16 vCPUs (AMD EPYC).", "Together these used 10 vCPU-minutes."]}}